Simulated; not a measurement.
{"formula": "Ta3Te4Se2", "space_group": "P3m1", "property": "orbital make-up of the electronic states", "method": {"name": "r²SCAN+rVV10, with Löwdin's projections of the states", "program": "our DFT code", "known_error": "In our tests on 61 crystals, our DFT code and VASP agreed within 0.05 eV on a centre and 1 point on a share nine times in ten, but another choice of orbitals often changes a share by 10 to 60% of itself, and typically moves a centre by 0.1 eV, or by 0.3 for an early metal's d and 0.7 for a metal's p."}, "notes": ["Our DFT code projects the states on free atoms' orbitals, made orthogonal by Löwdin's method, and our own script averages over energy, so counts and shares are approximate.", "A shell's centre is the mean energy of the middle 80% of its filled states, over all its element's atoms, and its marks are the means around their 10% and 90% points. Its count includes its share of the bonds, so a formally empty shell has one too.", "Energies are from the Fermi level, and states are counted down to −17 eV. A shell may have gaps between its marks, so its centre is a mean and needn't be a level. Weight in a distant band can pull a mark far out, and the centre too.", "Densities of states are of both spins, and are converged to about 5%, except beside narrow peaks and in dips. Those at the Fermi level are averaged over about 0.1 eV, so beside a steep edge they take in its tail.", "The rest of the states lies in shells that aren't named, such as most elements' outer s, or in no orbital, as between the atoms. Most metals' empty p shells aren't projected on, so their neighbours' counts and shares take in part of that weight.", "These states are calculated without spin–orbit coupling, which would split Se 4p, Ta 5d and Te 5p.", "The remaining notes are on the crystal's structure and ground state.", "The magnetic orders were compared without spin–orbit coupling, which is strong on Ta, and can change which is lowest.", "r²SCAN+rVV10 can give a metal moments that are too large, or that the real one lacks, and can choose the wrong order."], "caution": "The crystal's structure or ground state is in some doubt; see the notes after the results.", "structure": {"cell": {"a": 3.599, "c": 21.289}, "sites": [["Ta", "1a", 0, 0, 0], ["Ta", "1a", 0, 0, 0.3472], ["Ta", "1b", "1/3", "2/3", 0.6654], ["Te", "1a", 0, 0, 0.5784], ["Te", "1a", 0, 0, 0.7524], ["Te", "1b", "1/3", "2/3", 0.0871], ["Te", "1b", "1/3", "2/3", 0.9131], ["Se", "1b", "1/3", "2/3", 0.271], ["Se", "1b", "1/3", "2/3", 0.4234]], "relaxed_in": "r²SCAN+rVV10", "starting_structure": "a calculated one from the Alexandria database"}, "values": {"filled_shells": {"Ta 5d": {"electrons_per_atom": 4.0, "centre_eV": -2.57, "lower_mark_eV": null, "upper_mark_eV": -0.4}, "Te 5s": {"electrons_per_atom": 1.8, "centre_eV": -11.13, "lower_mark_eV": -12.3, "upper_mark_eV": -6.7}, "Te 5p": {"electrons_per_atom": 4.2, "centre_eV": -2.83, "lower_mark_eV": -5.1, "upper_mark_eV": -0.8}, "Se 4p": {"electrons_per_atom": 4.4, "centre_eV": -3.25, "lower_mark_eV": -5.2, "upper_mark_eV": -1.4}}, "states_at_the_fermi_level_per_eV_per_atom": 0.41, "mean_states_per_eV_per_atom_in_ranges_from_the_fermi_level": {"−1.5 to 0 eV": 0.7, "−0.3 to 0 eV": 0.46, "0 to 0.3 eV": 0.47, "0 to 1.5 eV": 0.23}, "shares_at_the_fermi_level_percent": {"Ta 5d": 71, "Te 5p": 16, "Se 4p": 6, "Te 5s": 1, "the rest": 7}, "states_at_the_fermi_level_per_eV_per_atom_of_its_element": {"Ta 5d": 0.88, "Te 5s": 0.006, "Te 5p": 0.14, "Se 4p": 0.11}}, "ground_state": {"method": "r²SCAN+rVV10", "program": "our DFT code", "energy_above_hull_meV_per_atom": 50, "magnetic_order": "antiferromagnetic", "kind_of_order_is_decided_in_this_method": false}, "notes_on_the_results": {"notes": ["Part of Ta 5d lies far down, among the s bands, which pull its lower mark down to −7.4 eV, so that isn't given as a value.", "Within 1.5 eV of the Fermi level the density of states, per eV and atom and averaged over about 0.1 eV, is highest (1.10) at −1.45 eV. Within 1.5 eV of the Fermi level it is lowest (0.029) at +1.40 eV.", "The remaining notes are on the crystal's structure and ground state.", "Another structure of this formula, one from our own calculations in space group Cm, lies 50 meV per atom below the crystal.", "The magnetic order is undecided, since the lowest states are too close to rank with confidence.", "Spin–orbit coupling takes the ground state's density of states at the Fermi level from 0.41 to 0.70 per eV per atom. So large a change may come from a sharp peak, and is then unreliable."]}, "run_times": {"this_property": ["Our DFT code, r²SCAN+rVV10 single point with density of states (18 atoms, 363 k-points, 1,323-point k-mesh for the density of states, spin-polarised): 3.7 min on 16 vCPUs (AMD EPYC)."]}}